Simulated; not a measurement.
{"material": "ZrO2 with Al on 12.5% of the cation sites and compensating vacancies on 3.12% of the O sites, as a (001) film at -2% biaxial strain", "series": ["ZrO2 with 2n Al on cation sites and n anion vacancies, in a cell of 32 formula units, as a (001) film at -2% strain: the number n changes", "Fluorite oxides with 4 Al on cation sites and 2 anion vacancies, in a cell of 32 formula units, as a (001) film at -2% strain: the host changes", "ZrO2 with 4 Al on cation sites and 2 anion vacancies, in a cell of 32 formula units, as a (001) film: the strain changes", "ZrO2 with 4 X on cation sites and 2 anion vacancies, in a cell of 32 formula units, as a (001) film at -2% strain: the element X changes"], "method": "Plane-wave PAW DFT in our DFT code, with static nuclei, in a neutral periodic cell of 32 formula units, Zr28Al4O62. Structures were searched with the learned potential PET-MAD, which also proposed the steps, and relaxed on r²SCAN+rVV10's forces at the k-point (¼, ¼, ¼). Values in r²SCAN, PBEsol and LDA are each relaxed again in that functional, on its own lattice, and HSE06's are single points on the r²SCAN+rVV10 structures. Energies, gaps and charges are taken on four k-points that include Γ, after a search for lower electronic states, which also tries spin in the main method, and in the others if the gap is narrow. A gap is between the last filled and the first empty level there, a defect's included. The smooth cutoff is centred at 570 eV, or 510 eV in HSE06. The film is a bulk cell with no surfaces, whose plane is held at this strain from the same composition's stress-free polar phase (positive is tensile). It can stretch and shear out of that plane. The polar phase's long axis is a, its polar and spacer layers alternate along b, and its polar axis is c. Space groups are those of the pure oxides. The starting state was tested for a plateau by relaxing its atoms further, towards 0.001 eV/Å, and then its cell if they moved, and any fall of over 0.5 meV per formula unit was kept. The reversed states and any minimum on a route weren't tested so. The cations are in one fixed quasi-random arrangement. Coordinations are Hoppe's effective ones, with their weighted bond lengths. The dopants' and vacancies' sites aren't searched again in the reversed state, so it can differ in energy. Uniform reversal is a climbing elastic band on which the rows of anions along c are held in step, as is the ions' net shift along a and b. The atoms are otherwise free. A barrier is its top over the starting state. That top wasn't tested for a second unstable direction, so a lower way may lie beside it. The polarisation is half the charge that a reversal moves along c, by Berry phases. Those phases, and the images' and the reversed state's energies, are at (¼, ¼, ¼). The steepest slope is the field along c at which the band's own path would run downhill throughout. Nothing is relaxed in a field, so it only estimates the intrinsic coercive field. Real films switch by nuclei and moving walls, at lower fields.", "known_errors": ["The checks against measurements give mean differences, for r²SCAN+rVV10 unless another method is named. Our marks were set beforehand. A value's is in brackets, and changes between compositions or stresses have to be within 50% of their size, with 80% going the right way.", "The polarisation by the tetragonal route, against spontaneous ones inferred from Y-doped HfO2 films: 12% off on 3 values (mark 20%). This met our marks.", "That polarisation, against √3 times the remanent one of (111) HfO2 films with Ce, Y or Zr: 2.1 times as large on 5 values (mark 20%); the changes are 46% off; 2 of 2 go the right way. This missed our marks. A remanent value counts only the part of a film that is polar and switches.", "The steepest slope of a uniform reversal's energy against its polarisation, on the route where it's least, against the coercive fields along c of (111) HfO2 films with Ce, Y or Zr: 7.7 times as large on 5 values (mark 50%). This missed our marks. Films switch by nuclei and moving walls.", "Barriers have no measured values. Other dopants weren't checked, nor the effects of vacancies or strain.", "VASP's r²SCAN+rVV10 differs by 4% on 22 barriers (of 74 meV per formula unit on average).", "In undoped crystals, on 24 barriers (of 106 meV per formula unit on average), the differences from the RPA are 5% for r²SCAN+rVV10, 7% for r²SCAN, 5% for PBEsol, 9% for LDA and 12% for HSE06.", "The free path is searched twice, the second time harder, and the lower sound one is kept. ", "Our DFT code warns that the Berry phases' mesh is coarse, but 2×2×4 k-points changed 15 polarisations by 0.3% at most.", "Another quasi-random arrangement of the dopants changed 48 uniform barriers by 11% on average, and 37 meV per formula unit at most."], "doubts": ["Some of these results are doubtful; see the notes after them."], "starting_state": {"r²SCAN+rVV10": {"a_b_c_A": [5.138, 4.926, 5.125], "angles_deg": [90.6, 88.6, 90.0], "volume_per_cation_site_A3": 32.41, "by_element": {"Al": {"coordination": 5.2, "bond_A": 1.885, "bader_charge_e": 2.59}, "Zr": {"coordination": 6.5, "bond_A": 2.119, "bader_charge_e": 2.68}, "O": {"coordination": 3.2, "bond_A": 2.081, "bader_charge_e": -1.38}}, "mean_anion_shifts_from_fluorite_A": {"tetragonal_along_a": 0.33, "polar_along_c": 0.172, "antipolar_along_c": 0.258}, "mean_stress_in_the_plane_GPa": -8.5}, "gap_eV": {"r²SCAN+rVV10": 4.09, "HSE06": 5.22}}, "uniform_reversal": {"by the tetragonal structure": {"motion": "The threefold oxygens go back through their fluorite sites, and the same layers end polar.", "no_band_to_a_reversed_state": "In r²SCAN+rVV10 the reversed state relaxed to a structure nearer to the tetragonal phase. It ended 0.33 Å rms from the pure tetragonal phase, with 3 atoms over 0.7 Å from its sites, and 17% of the way to the antipolar phase.", "barrier_to_the_tetragonal_phase_meV_per_formula_unit": {"r²SCAN+rVV10": 9.9, "HSE06": 8.6}, "r²SCAN+rVV10": {"tetragonal_minimum": "yes", "anions'_mean_travel_against_the_cations_A": 0.146, "effective_charge_of_an_anion_over_that_travel_e": -2.01, "images": {"charge_switched_uC_per_cm2": [0.0, 3.0, 6.8, 11.3, 16.5, 22.2, 28.1], "energy_meV_per_formula_unit": [0.0, 2.5, 7.5, 10.0, 7.6, 1.9, -1.4], "largest_force_left_eV_per_A": 0.03}}, "top": {"r²SCAN+rVV10": {"a_b_c_A": [5.138, 4.926, 5.124], "angles_deg": [90.1, 89.1, 90.0], "volume_per_cation_site_A3": 32.42, "by_element": {"Al": {"coordination": 4.7, "bond_A": 1.858, "bader_charge_e": 2.59}, "Zr": {"coordination": 6.4, "bond_A": 2.118, "bader_charge_e": 2.68}, "O": {"coordination": 3.1, "bond_A": 2.076, "bader_charge_e": -1.38}}, "mean_anion_shifts_from_fluorite_A": {"tetragonal_along_a": 0.298, "polar_along_c": 0.11, "antipolar_along_c": 0.163}, "mean_stress_in_the_plane_GPa": -8.6}, "gap_eV": {"r²SCAN+rVV10": 4.21, "HSE06": 5.33}}}, "with the layers changing roles": {"motion": "The spacer layers turn polar as the polar ones turn into spacers. Halfway is the Pbcn structure, or the tetragonal one where the antipolar shift vanishes.", "no_band_to_a_reversed_state": "In r²SCAN+rVV10 the reversed state relaxed to a structure nearer to the tetragonal phase. It ended 0.29 Å rms from the pure tetragonal phase, with 1 atom over 0.7 Å from its sites, and 16% of the way to the polar phase."}, "across the cation planes": {"motion": "The threefold oxygens go on through a plane of cations, by the Pbcm structure. That moves charge the opposite way to the other two routes.", "no_band_to_a_reversed_state": "In r²SCAN+rVV10 the reversed state distorted past our own limits for counting it as that phase, or changed its variant. It ended 0.42 Å rms from the pure polar phase, with 10 atoms over 0.7 Å from its sites, and 39% of the way to the tetragonal phase."}}, "notes_on_the_results": {"doubts": ["The cell that is listed as the polar phase is strongly distorted, and lies 26% of the way to the monoclinic phase. The other energies count from it."]}, "run_times": ["tighter r²SCAN+rVV10 relaxations of the phases in our DFT code, 6 runs (94 atoms): 52 to 361 s each on 8 vCPUs (AMD EPYC 9755, Intel Xeon).", "one route's r²SCAN+rVV10 relaxations and elastic bands in our DFT code, with starts and steps from PET-MAD, 3 runs (94 atoms): 334 to 1,015 s each on 8 vCPUs (AMD EPYC 9755).", "r²SCAN+rVV10 single points in our DFT code, with a search for lower electronic states and Bader charges (94 atoms): 892 s on 8 vCPUs (AMD EPYC 9755).", "the phases, bands and saddle relaxed again in r²SCAN, in our DFT code, with steps from PET-MAD (94 atoms): 374 s on 8 vCPUs (AMD EPYC 9755).", "tighter r²SCAN relaxations of the phases in our DFT code (94 atoms): 221 s on 8 vCPUs (AMD EPYC 9755).", "r²SCAN single points in our DFT code, with a search for lower electronic states (94 atoms): 286 s on 8 vCPUs (AMD EPYC 9755).", "the phases, bands and saddle relaxed again in PBEsol, in our DFT code, with steps from PET-MAD (94 atoms): 183 s on 8 vCPUs (AMD EPYC 9755).", "tighter PBEsol relaxations of the phases in our DFT code (94 atoms): 158 s on 8 vCPUs (AMD EPYC 9755).", "PBEsol single points in our DFT code, with a search for lower electronic states (94 atoms): 78 s on 8 vCPUs (AMD EPYC 9755).", "the phases, bands and saddle relaxed again in LDA, in our DFT code, with steps from PET-MAD (94 atoms): 270 s on 8 vCPUs (AMD EPYC 9755).", "tighter LDA relaxations of the phases in our DFT code (94 atoms): 151 s on 8 vCPUs (AMD EPYC 9755).", "LDA single points in our DFT code, with a search for lower electronic states (94 atoms): 62 s on 8 vCPUs (AMD EPYC 9755).", "HSE06 single points in our DFT code, with a search for lower electronic states (94 atoms): 33 s on one H100.", "r²SCAN+rVV10 single points in our DFT code, with a search for lower electronic states and Berry phases (94 atoms): 386 s on 8 vCPUs (AMD EPYC 9755)."]}